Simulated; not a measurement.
{"material": "amorphous In₅₁Zn₂₈Ga₂₁ oxide", "family": "amorphous oxide semiconductors", "design": {"base": "In", "second": "Ga", "second_percent": 21, "third": "Zn", "third_percent": 28, "fourth": null, "fourth_percent": 0}, "nominal_atomic_percent": {"Ga": 8.9, "In": 21.61, "O": 57.63, "Zn": 11.86}, "method": "One cell of this glass, which learned potentials quenched from the melt and DFT then relaxed. One cell's values scatter about the glass's. Springs kept the hot anions from pairing. So fast a quench leaves more disorder than a real glass has, and the composition may really crystallise or unmix. VASP then calculated the cells in r²SCAN+rVV10 at one k-point, without spin. A cell counts as relaxed if no force is over 0.15 eV/Å. A learned potential proposes how the ions follow a strain or a field, and directions in which it slides are pinned. That can leave one cell's modulus a fifth too high. The moduli are Voigt's averages, an upper bound. Neighbours are counted within 1.32 times the cation's usual distance to its three nearest anions, and their means are over the cations. The mean bond length averages each kind of bond's median. The formation energy is from the elements' crystals and molecules, whose runs had their own cutoff and k-meshes, with no correction. The electrons' responses are plain r²SCAN's. ε∞ is from our DFT code, by perturbation theory on a 3×3×3 mesh, with the cells as VASP had relaxed them. The ions' part of κ is VASP's, with Born charges from a finite field at one k-point. The spectrum is VASP's, of independent electrons on a 3×3×3 mesh, with the empty bands raised by HSE06's shift. Tauc's line is fitted where α is 30,000 to 200,000 per cm, and no gap is given where it ends well below the cells' lowest transitions. The index is at 633 nm, from our DFT code's ε∞, with that spectrum's dispersion.", "check_against_measurements": {"summary": "Against measurements on dense films and bulk glasses of oxides and oxynitrides, this method's mean error, and its root-mean-square error in a change, were: density 1% low and 5% (45 cases); Young's modulus 18% low and 21% (29 cases); index 1% high and 3% (34 cases); dielectric constant κ 3% low and 37% (76 cases); Tauc gap 13% low and 23% (31 cases, and 1 with no value). Over amorphous materials of all sorts, they were 1% high and 2% for 50 bond lengths, and 1% high and 13% for 53 coordination numbers. No formation energy or thermal conductivity was compared. Those cases had ε∞ from VASP's finite field at one k-point, so the index and κ with our DFT code's ε∞ haven't been compared with measurements.", "properties": {"density": {"bar": "met", "least_change_taken_as_resolved": "12%"}, "Young's modulus": {"bar": "missed, with an error in a change of 21% (23% among films), against a bar of 11% and 64% for predicting no change", "least_change_taken_as_resolved": "26%"}, "refractive index": {"bar": "missed, with an error in a change of 4.1% among films, against a bar of 3.5% and 19% for predicting no change", "least_change_taken_as_resolved": "7%"}, "dielectric constant κ": {"bar": "missed, with an error in a change of 37% (45% among films), against a bar of 15% and 90% for predicting no change", "least_change_taken_as_resolved": "57%"}, "mean bond length": {"bar": "missed, with an error in a change of 2.7% among films, against a bar of 2% and 22% for predicting no change", "least_change_taken_as_resolved": "4%"}, "mean coordination number": {"bar": "missed, with an error in a change of 13% (15% among films), against a bar of 10% and 69% for predicting no change", "least_change_taken_as_resolved": "17%"}}}, "atoms_in_the_cell": {"Ga": 9, "In": 21, "O": 57, "Zn": 12}, "density_g_per_cm3": 6.244, "youngs_modulus_gpa": 108.736, "mean_coordination": 5.0, "mean_bond_length_angstrom": 2.069, "formation_energy_ev_per_atom": -1.768, "static_dielectric_constant": 15.295, "refractive_index": 2.129, "bulk_modulus_gpa": 102.494, "shear_modulus_gpa": 41.089, "electronic_dielectric_constant": 4.27, "hse06_gap_between_levels_at_gamma_ev": 2.218, "failures": [], "structure_from_the_learned_potential": {"cubic_cell_side_angstrom": 10.819, "positions_angstrom": {"Ga": [[4.247, 5.773, 5.985], [1.034, 5.693, 5.003], [9.794, 5.732, 2.398], [6.978, 0.198, 0.406], [5.419, 10.37, 2.612], [8.168, 6.558, 8.689], [1.841, 2.787, 6.327], [5.288, 1.644, 9.329], [9.276, 7.659, 5.703]], "In": [[0.104, 8.406, 8.573], [7.647, 1.881, 6.751], [3.963, 4.858, 0.526], [5.603, 7.878, 0.26], [0.218, 8.371, 3.172], [1.851, 2.892, 9.68], [10.371, 10.729, 6.264], [5.109, 8.511, 8.02], [1.869, 3.76, 2.509], [2.525, 8.539, 5.866], [10.085, 2.662, 4.505], [0.607, 0.507, 1.486], [8.545, 10.721, 3.425], [5.439, 10.579, 5.532], [7.486, 5.182, 6.161], [7.935, 9.802, 8.471], [9.194, 8.308, 0.608], [2.392, 5.718, 8.203], [6.667, 7.625, 3.508], [8.816, 2.813, 1.343], [3.58, 7.159, 3.035]], "O": [[4.227, 7.351, 5.053], [0.818, 1.37, 5.228], [6.764, 9.653, 3.972], [4.162, 10.688, 3.911], [7.065, 3.625, 2.302], [5.526, 6.04, 2.845], [8.23, 6.856, 2.194], [4.961, 0.425, 0.98], [1.883, 9.864, 0.65], [10.59, 4.194, 3.109], [6.55, 9.603, 6.933], [2.105, 8.588, 3.828], [1.314, 1.962, 7.882], [0.557, 4.048, 5.748], [8.885, 1.003, 5.187], [1.919, 1.697, 2.593], [9.053, 0.776, 7.856], [1.506, 6.783, 6.458], [0.604, 4.568, 8.808], [5.872, 5.809, 10.779], [4.17, 8.822, 9.895], [2.33, 5.452, 3.726], [9.726, 9.701, 9.797], [3.302, 1.687, 5.951], [5.914, 2.635, 7.883], [9.276, 6.229, 7.103], [9.273, 4.761, 0.791], [8.323, 1.414, 10.765], [3.479, 1.161, 9.323], [7.287, 9.179, 0.692], [9.422, 8.837, 7.18], [5.554, 2.982, 10.576], [9.975, 9.772, 1.994], [3.385, 6.809, 1.006], [7.585, 7.022, 5.251], [9.799, 1.55, 2.668], [3.85, 9.813, 6.848], [0.034, 7.037, 1.522], [8.796, 3.569, 6.159], [9.806, 9.243, 4.671], [0.362, 1.771, 10.684], [6.35, 0.118, 9.44], [1.746, 4.342, 0.526], [3.109, 4.37, 6.525], [10.341, 6.624, 4.36], [6.97, 7.933, 9.049], [5.6, 4.583, 5.423], [6.966, 0.754, 2.255], [6.147, 1.688, 5.351], [7.158, 5.123, 8.218], [4.113, 3.6, 2.254], [1.484, 7.185, 9.446], [4.317, 6.604, 7.661], [3.571, 4.346, 9.33], [9.556, 6.932, 9.819], [1.205, 9.755, 7.205], [5.093, 8.566, 2.212]], "Zn": [[5.661, 4.402, 9.132], [0.111, 5.51, 10.53], [4.811, 2.852, 6.251], [5.542, 4.232, 3.483], [10.215, 4.486, 7.337], [2.631, 0.966, 4.199], [2.37, 8.106, 0.052], [3.501, 10.587, 10.729], [2.634, 0.426, 7.629], [5.553, 2.322, 1.588], [7.119, 5.344, 1.356], [9.853, 0.939, 9.627]]}}, "structure_relaxed_by_dft": {"cubic_cell_side_angstrom": 10.799, "positions_angstrom": {"Ga": [[4.241, 5.767, 5.967], [1.032, 5.687, 5.0], [9.795, 5.726, 2.391], [6.95, 0.193, 0.404], [5.389, 10.355, 2.612], [8.151, 6.541, 8.674], [1.823, 2.772, 6.335], [5.259, 1.652, 9.328], [9.253, 7.654, 5.674]], "In": [[0.097, 8.366, 8.537], [7.617, 1.87, 6.733], [3.985, 4.819, 0.529], [5.579, 7.855, 0.258], [0.225, 8.363, 3.148], [1.84, 2.883, 9.671], [10.345, 10.708, 6.256], [5.098, 8.5, 8.01], [1.884, 3.746, 2.517], [2.523, 8.539, 5.853], [10.057, 2.659, 4.498], [0.593, 0.508, 1.494], [8.519, 10.706, 3.414], [5.423, 10.565, 5.531], [7.483, 5.175, 6.14], [7.92, 9.795, 8.46], [9.176, 8.299, 0.593], [2.394, 5.705, 8.194], [6.658, 7.62, 3.475], [8.834, 2.808, 1.322], [3.578, 7.143, 3.021]], "O": [[4.22, 7.355, 5.044], [0.809, 1.357, 5.215], [6.744, 9.641, 3.966], [4.132, 10.654, 3.92], [7.107, 3.639, 2.317], [5.517, 6.036, 2.815], [8.234, 6.865, 2.18], [4.946, 0.421, 0.966], [1.856, 9.841, 0.665], [10.578, 4.174, 3.093], [6.548, 9.58, 6.913], [2.104, 8.568, 3.815], [1.263, 1.942, 7.885], [0.546, 4.037, 5.732], [8.856, 1.0, 5.176], [1.92, 1.687, 2.588], [9.035, 0.783, 7.838], [1.501, 6.783, 6.456], [0.611, 4.555, 8.795], [5.874, 5.799, 10.74], [4.147, 8.807, 9.875], [2.338, 5.446, 3.723], [9.723, 9.684, 9.77], [3.289, 1.662, 5.972], [5.895, 2.625, 7.869], [9.268, 6.221, 7.078], [9.258, 4.761, 0.772], [8.311, 1.395, 10.744], [3.44, 1.179, 9.325], [7.266, 9.159, 0.701], [9.391, 8.828, 7.161], [5.535, 2.994, 10.583], [9.94, 9.752, 1.985], [3.381, 6.769, 0.994], [7.562, 7.009, 5.221], [9.787, 1.544, 2.666], [3.845, 9.795, 6.85], [0.067, 7.022, 1.497], [8.776, 3.553, 6.147], [9.804, 9.233, 4.653], [0.335, 1.802, 10.695], [6.321, 0.116, 9.408], [1.762, 4.321, 0.534], [3.097, 4.353, 6.508], [10.321, 6.61, 4.329], [6.955, 7.923, 9.041], [5.599, 4.577, 5.42], [6.939, 0.782, 2.261], [6.12, 1.7, 5.321], [7.162, 5.09, 8.196], [4.126, 3.577, 2.281], [1.479, 7.162, 9.431], [4.32, 6.585, 7.657], [3.567, 4.326, 9.305], [9.546, 6.926, 9.796], [1.199, 9.727, 7.196], [5.058, 8.555, 2.197]], "Zn": [[5.643, 4.402, 9.091], [0.148, 5.533, 10.515], [4.781, 2.859, 6.242], [5.574, 4.236, 3.481], [10.192, 4.466, 7.336], [2.611, 0.957, 4.207], [2.352, 8.078, 0.073], [3.478, 10.557, 10.712], [2.613, 0.414, 7.636], [5.577, 2.315, 1.621], [7.15, 5.331, 1.312], [9.851, 0.947, 9.594]]}}, "run_times": ["r²SCAN response to a field in our DFT code, 4 runs (99 to 104 atoms): 25 to 29 s each on one H100."]}